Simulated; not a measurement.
{"fragment": "Ru(cymene)", "formula": "RuC10H14", "covered_by": "O*, 15 in the cell, or 8.9 a nm²", "abbreviations": {"cymene": "p-cymene, C10H14"}, "face": "Ru(10-15)", "about": "Part of a network of reactions for the thermal atomic layer deposition of Ru on itself. The slab was cut from the crystal at rev-vdW-DF2's lattice (a = 2.711, c = 4.276 Å), and is 7.2 Å thick, with its lowest 50% of atoms held. It has narrow (0001) terraces, between steps of both close-packed sorts. In rev-vdW-DF2's tests of this slab with Cl, CO and an adatom, a finer k-mesh than the energies' moved an energy of adsorption by up to 0.01 eV (0.6%), a wider cell (where the site was the same) by 0.01 eV (0.6%), and more held layers by 0.13 eV (7.0%), where the percentages are of those energies' mean size.", "method": "Plane-wave PAW DFT in our DFT code. rev-vdW-DF2 made the structures and vibrations, from starts that learned potentials proposed, and r²SCAN+rVV10, optB88-vdW and RPBE are single points on those structures. optB88-vdW is close kin to rev-vdW-DF2, so their agreement shows little. RPBE has no dispersion, so it binds large fragments too weakly, to the slab and to each other. A star marks what is adsorbed. Energies are electronic, with no zero-point energy unless they say so. PET-MAD ran with D3 dispersion. The slab is Ru100, with its lowest 50 atoms held, in a cell of 1.69 nm² by 25 Å, with a dipole correction. Its k-mesh is 2×2 shifted for structures and 2×2 shifted for energies, which are extrapolated from a Gaussian smearing of 0.2 eV. Each energy had a search for lower electronic states. rev-vdW-DF2's also tested for a magnet, and the other methods have spin only where it found one. In a bond or a structure the slab's atoms are marked (s) and the layer's (l), and z is from the slab's highest atom under the layer alone. Atoms count as bonded within 1.22 times the sum of their covalent radii plus 0.1 Å, and hollows of different stacking aren't told apart. Wavenumbers are with the slab held still, so by the reduced mass the stretch of a bond to one of its atoms is too low, by up to about half where that atom is much the lighter. The layer is held still too, so the stretch of a heavy atom's bond to one of its light atoms can be several times too low. The layer's copies are spectators, and whatever the equation names is added to them. Every structure has that same count, which stay whole on the slab but are arranged anew, and its energy is taken against the layer alone, as its own search arranged it, which needn't be the lowest way. What is added can squeeze the spectators into the rest of a small cell, which can cost more than on a wide face at this coverage. Only a metal atom that is added, bare or in a complex, may bond to spectators, and not if one of its ligands is their like. Any other bond to one counts as another species, and so as another step. Whether such a layer would form, or last at a process's temperature, isn't tested here.", "the_layer_alone_in_rev-vdW-DF2": {"copies_by_their_bonds": {"O to 3 Ru": 12, "O to 2 Ru": 3}}, "known_errors": ["Against 9 binding energies of H, O and small molecules on Ru, Rh and Ir, derived from measurements, the mean absolute error was 0.33 eV (29% of the mean size) in rev-vdW-DF2, 0.49 (43%) in r²SCAN+rVV10, 0.33 (29%) in optB88-vdW and 0.29 (25%) in RPBE. In rev-vdW-DF2, all of them were too strong. RPBE's error is mostly that of NH₃ and two alkanes, which it binds too weakly or not at all. In rev-vdW-DF2, 7 differences between them of over 0.2 eV (0.61 on average) were 25% off, and 100% had the right sign. So rev-vdW-DF2 missed our pass mark (0.2 eV and 25%, with differences under 50% off and 85% right in sign). Trends between faces are barely tested. No measured case had a halogen, a precursor or a large ligand, or was on Mo or a compound.", "In all 26 whole reactions that were checked against tabulated enthalpies (of metal halides, carbonyls and RuO₄), all four methods put the way from the gaseous precursor to the film too far uphill, by a mean 1.6 to 1.9 eV a molecule (47% to 57% of the mean size). Their spread doesn't show this error, and how it's shared among the steps is unknown.", "That check is of clean faces. Among spectators only two values were checked, water's binding among O on Ru and CO's barrier to burning among O on Rh (with 0.44 of a layer, against the measured 0.5), and the mean absolute error was 0.18 eV (20% of the mean size) in rev-vdW-DF2, 0.33 (37%) in r²SCAN+rVV10, 0.18 (21%) in optB88-vdW and 0.27 (30%) in RPBE. These are too few for a pass.", "A lower arrangement may exist. A fragment that is no step's reactant has seldom had such a start.", "Of 161 random states and tops on covered faces, a search twice as long from another seed found one lower by over 0.1 eV for 29 (18%), by 1.12 eV at most, and only a higher one for 25. It found one for 1 of the 2 that had none.", "In 14 random cases with no spin in the narrower cells, VASP's r²SCAN+rVV10 gave the saddles' heights over their two ends within 0.008 eV of this program's on average (1.0% of their mean size), and 0.04 eV at worst."], "search": "The learned potential PET-MAD relaxed 66 starts, and then 48 changes to the lowest. Some were set aside, as it broke up (1 start). Another learned potential relaxed the lowest again. DFT relaxed 4 of the proposed structures.", "reaction": "Ru(solid) + 10 CH4(g) → Ru(cymene)* + 13 H2(g)", "its_energy_eV": {"covered": {"rev-vdW-DF2": 6.07, "r²SCAN+rVV10": 6.85, "optB88-vdW": 5.93, "RPBE": 9.64, "range": "3.71 eV, 52% of their mean size (0.92 eV without RPBE)", "signs": "agree"}, "clean": {"rev-vdW-DF2": 5.93, "r²SCAN+rVV10": 6.62, "optB88-vdW": 5.98, "RPBE": 9.62}}, "rise_from_the_clean_face_eV": {"rev-vdW-DF2": 0.14, "r²SCAN+rVV10": 0.23, "optB88-vdW": -0.05, "RPBE": 0.02, "range": "0.28 eV, 255% of their mean size (0.28 eV without RPBE)", "signs": "differ"}, "in_rev-vdW-DF2": {"bonded": "Ru to 5 Ru", "bonded_on_the_clean_face": "Ru to 5 Ru; C to 1 Ru (×5)", "bonds_to_the_slab_Å": {"Ru1–Ru(s)": [2.65, 2.67, 2.7, 2.7, 2.73]}, "own_bonds_Å": {"Ru1–C6": 2.36, "C2–C6": 1.5, "Ru1–C7": 2.31, "C6–C7": 1.42, "Ru1–C9": 2.28, "C7–C9": 1.42, "Ru1–C11": 2.33, "C9–C11": 1.42, "C11–C12": 1.52, "C12–C14": 1.52, "C12–C18": 1.54, "Ru1–C22": 2.29, "C11–C22": 1.42, "Ru1–C24": 2.28, "C6–C24": 1.42, "C22–C24": 1.42}, "bader_charge_e": 0.59, "bader_charges_e": {"Ru1": 0.27, "C2": 0.02, "C6": -0.04, "C7": -0.08, "C9": -0.1, "C11": -0.05, "C12": 0.08, "C14": 0.03, "C18": 0.02, "C22": -0.09, "C24": -0.08}, "work_function_eV": {"the_layer_alone": 5.91, "with_it": 5.03}, "wavenumbers_cm-1": "55 72 78 103 113 130 139 150 172 185 208 212 253 283 304 312 334 351 399 406 435 481 539 603 648 676 795 862 865 896 902 943 950 965 973 996 1015 1036 1074 1102 1115 1153 1178 1202 1227 1263 1291 1327 1349 1366 1367 1371 1395 1420 1425 1437 1439 1449 1466 1479 1520 2752 2812 2937 2942 2967 3004 3017 3038 3039 3042 3093 3095 3106 3112", "to_the_nearest_spectators_Å": ["H8–O(l) 2.10", "H10–O(l) 2.22", "H4–O(l) 2.26"], "structure_Å": "Ru1 0.00 0.00 0.71; C2 -1.05 2.61 2.88; H3 -1.39 2.71 3.93; H4 -1.90 2.89 2.23; H5 -0.23 3.32 2.72; C6 -0.62 1.20 2.65; C7 -1.56 0.16 2.41; H8 -2.62 0.41 2.31; C9 -1.15 -1.19 2.28; H10 -1.92 -1.95 2.13; C11 0.21 -1.58 2.41; C12 0.57 -3.05 2.41; H13 0.21 -3.47 1.44; C14 2.06 -3.33 2.51; H15 2.48 -2.98 3.47; H16 2.63 -2.82 1.71; H17 2.26 -4.40 2.41; C18 -0.18 -3.79 3.53; H19 -1.27 -3.67 3.43; H20 0.04 -4.86 3.47; H21 0.14 -3.41 4.51; C22 1.16 -0.54 2.61; H23 2.22 -0.77 2.70; C24 0.75 0.82 2.71; H25 1.51 1.59 2.83; Ru(s) -0.71 1.22 -1.59; Ru(s) 0.59 -1.18 -1.61; Ru(s) -1.96 -1.01 -0.91; Ru(s) 1.20 2.25 -0.18; Ru(s) 2.49 -0.09 -0.20; O(l) -4.22 0.96 1.06; O(l) -3.96 -2.01 1.27; O(l) -2.87 3.23 0.22"}, "notes": ["Ru(cymene)* is bound differently on the clean face (Ru to 5 Ru; C to 1 Ru (×5)), so the two faces' values are of unlike states."], "doubts": ["Some of these results are doubtful; see the notes after them."], "notes_on_the_results": {"doubts": ["Ru(cymene)* on the clean face has a ring that lies on the slab, and holds its Ru by only one carbon, so it's well on the way to splitting."]}, "run_times": ["a search for a fragment's layers with the learned potential PET-MAD (140 atoms): 4,876 s on 16 vCPUs (AMD EPYC).", "anneals by molecular dynamics, and relaxations with a learned potential, and not DFT (115 atoms): 141 s on one shared H100.", "relaxations with a learned potential, and not DFT, 2 runs (115 to 140 atoms): 1 to 2 s each on one shared H100.", "rev-vdW-DF2 relaxation of a slab in our DFT code, 9 runs (115 to 140 atoms): 131 to 1,199 s each on 16 vCPUs (AMD EPYC, Intel Xeon).", "rev-vdW-DF2 single point on a slab in our DFT code, with a search for lower electronic states, 4 runs (115 to 140 atoms): 98 to 1,432 s each on 16 vCPUs (AMD EPYC, Intel Xeon).", "a search for a fragment's poses with the learned potential PET-MAD (125 atoms): 1,445 s on 16 vCPUs (Intel Xeon).", "a search for a fragment's poses among spectators with the learned potential PET-MAD (140 atoms): 1,019 s on 16 vCPUs (Intel Xeon).", "r²SCAN+rVV10 single point on a slab in our DFT code, with a search for lower electronic states, 2 runs (115 to 140 atoms): 370 to 477 s each on 16 vCPUs (AMD EPYC).", "optB88-vdW single point on a slab in our DFT code, with a search for lower electronic states, 2 runs (115 to 140 atoms): 90 to 102 s each on 16 vCPUs (AMD EPYC).", "RPBE single point on a slab in our DFT code, with a search for lower electronic states, 2 runs (115 to 140 atoms): 58 to 80 s each on 16 vCPUs (AMD EPYC).", "rev-vdW-DF2 force constants of an adsorbate by finite differences in our DFT code, 5 runs (140 atoms): 1,282 to 3,829 s each on 16 vCPUs (AMD EPYC, Intel Xeon)."]}